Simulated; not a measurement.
{"formula": "V2PTe2", "space_group": "R-3m", "property": "Bader charges", "method": {"name": "r²SCAN+rVV10, with Bader's analysis of the density", "program": "our DFT code", "known_error": "In our tests on over 100 crystals, our DFT code's and VASP's mean charges of an element differed by 0.01 e in the median, and by about 0.3 e at most, in perchlorates, where our DFT code's match a calculation with all the electrons."}, "notes": ["A Bader charge is not an oxidation state: in a salt it's usually smaller, and in an alloy it also counts how the atoms share the space.", "Our own script averages the atoms' charges, and gives any maximum of the density on a bond between two like atoms of a non-metal or metalloid to those atoms.", "Electrons between the atoms, as in an electride, count as an atom's unless the density has a maximum there.", "The values leave out spin–orbit coupling.", "The remaining notes are on the crystal's structure and ground state.", "r²SCAN+rVV10 can give a metal moments that are too large, or that the real one lacks, and can choose the wrong order."], "caution": "The crystal's structure or ground state is in some doubt; see the notes after the results.", "values": {"mean_charges_e": {"V": 1.18, "P": -1.4, "Te": -0.48}, "mean_basin_volumes_Å3": {"V": 10.4, "P": 19.5, "Te": 33.1}}, "structure": {"cell": {"a": 3.598, "c": 28.517}, "sites": [["V", "6c", 0, 0, 0.3753], ["P", "3a", 0, 0, 0], ["Te", "6c", 0, 0, 0.2286]], "relaxed_in": "r²SCAN+rVV10", "starting_structure": "a calculated one from the Alexandria database"}, "ground_state": {"method": "r²SCAN+rVV10", "program": "our DFT code", "energy_above_hull_meV_per_atom": 102, "magnetic_order": "antiferromagnetic", "kind_of_order_is_decided_in_this_method": false}, "notes_on_the_results": {"notes": ["The remaining notes are on the crystal's structure and ground state.", "The magnetic order is undecided, since the states that were compared may fill their orbitals differently.", "In its magnetic order, a distortion strains the crystal by up to 2.8%, which is averaged out in the structure that is given."]}, "run_times": {"this_property": ["Our DFT code, r²SCAN+rVV10 single point with Bader charges (10 atoms, 512 k-points, spin-polarised): 45 s on 16 vCPUs (AMD EPYC)."]}}